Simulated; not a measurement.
{"step": "SiClF* → SiF* + Cl*", "face": "NiSi(010)", "about": "Part of a network of reactions for the thermal atomic layer deposition of NiSi on itself. The slab was cut from the crystal at rev-vdW-DF2's lattice (a = 5.156, b = 3.364, c = 5.600 Å), and is 6.7 Å thick, with its lowest 40% of atoms held and Ni and Si outermost. In rev-vdW-DF2 its surface energy is 16% above that of the lowest face that was tried, (111), at chemical potentials midway between those of the film's equilibria with its two neighbouring solids. In rev-vdW-DF2's tests of this slab with Cl, CO and an adatom, a finer k-mesh than the energies' moved an energy of adsorption by up to 0.01 eV (0.9%), a wider cell (where the site was the same) by 0.05 eV (3.9%), and more held layers by 0.03 eV (2.3%), where the percentages are of those energies' mean size. Large adsorbates in the wide cell also shift the top atoms sideways, by up to 0.5 Å, which those tests don't cover. ", "method": "Plane-wave PAW DFT in our DFT code. rev-vdW-DF2 made the structures and vibrations, from starts that learned potentials proposed, and r²SCAN+rVV10, optB88-vdW and RPBE are single points on those structures. optB88-vdW is close kin to rev-vdW-DF2, so their agreement shows little, and RPBE has no dispersion, so it binds large fragments too weakly. A star marks what is adsorbed. Each fragment is alone in its cell on a clean face, where a film that grows is crowded and rough. Energies are electronic, with no zero-point energy unless they say so. The slab is Ni40Si40, with its lowest 32 atoms held, in a cell of 1.16 nm² by 22.5 Å, with a dipole correction. Its k-mesh is 2×2 shifted for structures and 3×3 shifted for energies, which are extrapolated from a Gaussian smearing of 0.2 eV. Each energy had a search for lower electronic states. rev-vdW-DF2's also tested for a magnet, and the other methods have spin only where it found one. Wavenumbers are with the slab held still, so by the reduced mass the stretch of a bond to one of its atoms is too low, by up to about half where that atom is much the lighter. Reactants and products are each at their lowest found, and apart, from runs that aren't among those timed here. Atoms count as bonded within 1.22 times the sum of their covalent radii plus 0.1 Å, and hollows of different stacking aren't told apart.", "search": "The learned potential PET-MAD began 18 scans and 40 guesses with the bonds half made, and refined the lowest, which it also tried at 24 other places. Another learned potential climbed from 32 copies of the lowest tops. DFT tried 2 of the lowest paths, and a lower one may exist. Moves between sites and conformers are taken to be faster than the step. One calculator jumped between all these structures, which is the likely cause of any warning on its trajectory's energy.", "known_errors": ["Against 15 barriers of small molecules on Ru, Rh, Ir and NiAl, derived from measurements (three are those of functionals that match molecular beams, one of them RPBE), the mean absolute error was 0.41 eV (46% of the mean size) in rev-vdW-DF2, 0.50 (55%) in r²SCAN+rVV10, 0.35 (39%) in optB88-vdW and 0.16 (18%) in RPBE. On average rev-vdW-DF2 put the 7 from the gas 0.56 eV (77%) too low, the 5 splittings on the surface 0.29 eV (31%) too low and the 3 recombinations 0.28 eV (22%) too high. In rev-vdW-DF2, 29 differences between them of over 0.2 eV (0.87 on average) were 58% off, and 86% had the right sign. So rev-vdW-DF2 missed our pass mark (0.2 eV and 25%, with differences under 50% off and 85% right in sign). RPBE met it. Trends between faces are barely tested. No measured case had a halogen, a precursor or a large ligand, or was on Mo or a silicide.", "A random 162 steps were searched again on PET-MAD alone, about three times as hard and from another seed. In rev-vdW-DF2 its top was over 0.1 eV lower (about 14% of a typical barrier) in 24, and that much higher in 11. Only 10 of the lower ones were converged saddles that lead to the products, and those were at most 0.5 eV lower.", "As a test of the program alone, VASP made r²SCAN+rVV10 single points on the same structures for 1099 steps of smaller fragments without spin. Its barriers differed from our DFT code's by a mean 0.004 eV (0.6% of their mean size), and by at most 0.03."], "outcome": "The top is a saddle that was converged on DFT's forces, with a negative curvature along its mode. DFT relaxations from its two sides gave the structures before and after it. Those could stop at 0.05 eV/Å, so either may be a shelf and no true minimum.", "top_above_the_reactants_eV": {"rev-vdW-DF2": 0.41, "r²SCAN+rVV10": 0.53, "optB88-vdW": 0.41, "RPBE": 0.43, "range": "0.12 eV, 27% of their mean size (0.12 eV without RPBE)"}, "reaction_energy_eV": {"rev-vdW-DF2": -0.3, "r²SCAN+rVV10": -0.27, "optB88-vdW": -0.27, "RPBE": -0.35, "range": "0.08 eV, 27% of their mean size (0.03 eV without RPBE)", "signs": "agree"}, "rates": {"about": "By transition-state theory, at kT/h over the highest in free energy of the top and the two sides, with no tunnelling, diffusion or count of equivalent paths. Where two fragments meet, a constant is per site, and is to be multiplied by both coverages. The adsorbate's atoms vibrate harmonically on a rigid slab, with imaginary modes and those under 50 cm⁻¹ raised to that, which understates the entropy of what is loosely bound.", "°C": [200, 300, 400], "forward": {"rev-vdW-DF2_zero_point_change_to_the_top_eV": -0.02, "rev-vdW-DF2_prefactor_over_the_top_at_300_°C_per_s": "3.6e+12", "log10_rate_constant_per_s": {"rev-vdW-DF2": [8.3, 9.1, 9.6], "r²SCAN+rVV10": [7.1, 8.1, 8.7], "optB88-vdW": [8.4, 9.1, 9.6], "RPBE": [8.2, 9.0, 9.5], "range": [1.3, 1.0, 0.9], "range_without_RPBE": [1.3, 1.0, 0.9]}}, "backward": {"rev-vdW-DF2_zero_point_change_to_the_top_eV": 0.0, "rev-vdW-DF2_prefactor_over_the_top_at_300_°C_per_s": "1.7e+12", "log10_rate_constant_per_s": {"rev-vdW-DF2": [4.6, 5.9, 6.9], "r²SCAN+rVV10": [3.7, 5.2, 6.2], "optB88-vdW": [5.1, 6.3, 7.2], "RPBE": [4.0, 5.4, 6.4], "range": [1.4, 1.1, 1.0], "range_without_RPBE": [1.4, 1.1, 1.0]}}}, "in_rev-vdW-DF2": {"apart": {"SiClF*": "Si to 2 Si; Cl to 1 Ni", "Cl*": "Cl to 1 Si", "SiF*": "Si to 2 Ni and 2 Si"}, "along_the_path": {"before": {"eV_against_the_top_on_the_structures_mesh": -0.06, "parting_Si2–Cl3_Å": 2.21, "bonded": "Si to 2 Ni and 1 Si; Cl to 1 Ni"}, "top": {"eV_against_the_top_on_the_structures_mesh": 0.0, "parting_Si2–Cl3_Å": 2.29, "bonded": "Si to 2 Ni and 1 Si; Cl to 1 Si"}, "after": {"eV_against_the_top_on_the_structures_mesh": -0.35, "parting_Si2–Cl3_Å": 3.55, "bonded": "Si to 2 Ni and 1 Si; Cl to 1 Si"}}, "at_the_top": {"bonds_to_the_slab_Å": {"Si2–Ni(s)": [2.2, 2.53], "Si2–Si(s)": [2.38], "Cl3–Si(s)": [2.68]}, "own_bonds_Å": {"F1–Si2": 1.62, "Si2–Cl3": 2.29}, "bader_charge_e": -0.1, "bader_charges_e": {"F1": -0.85, "Si2": 1.41, "Cl3": -0.65}, "work_function_eV": {"clean": 5.01, "with_it": 5.27}, "d_band_centre_of_the_bonded_atoms_when_clean_eV": -1.77, "largest_move_of_a_slab_atom_Å": 1.36, "wavenumbers_cm-1": "49i 81 111 125 170 224 284 343 820", "structure_Å": "F1 0.00 0.00 2.86; Si2 0.33 -0.52 1.36; Cl3 1.35 -2.47 2.02; Si(s) 2.32 0.32 0.37; Ni(s) -1.23 -1.02 -0.10; Ni(s) -0.33 1.42 -0.12; Si(s) 3.11 -2.69 0.01"}}, "notes_on_the_results": {"doubts": ["The top moves an atom of the slab by 1.36 Å, so it doesn't simply lie on the face as that was cut."]}, "run_times": ["a search for a fragment's poses with the learned potential PET-MAD (83 atoms): 411 s on 16 vCPUs (AMD EPYC).", "a search for a step's saddles with the learned potential PET-MAD (83 atoms): 819 s on 16 vCPUs (Intel Xeon).", "rev-vdW-DF2 search for a saddle and its ends in our DFT code, with the learned potential PET-MAD choosing the steps, 2 runs (83 atoms): 444 to 788 s each on 16 vCPUs (AMD EPYC).", "rev-vdW-DF2 relaxation of a slab in our DFT code (80 atoms): 40 s on 16 vCPUs (Intel Xeon).", "rev-vdW-DF2 single point on a slab in our DFT code, with a search for lower electronic states, 3 runs (80 to 83 atoms): 25 to 413 s each on 16 vCPUs (AMD EPYC, Intel Xeon).", "r²SCAN+rVV10 single point on a slab in our DFT code, with a search for lower electronic states, 2 runs (80 to 83 atoms): 243 to 271 s each on 16 vCPUs (Intel Xeon).", "optB88-vdW single point on a slab in our DFT code, with a search for lower electronic states, 2 runs (80 to 83 atoms): 48 to 57 s each on 16 vCPUs (AMD EPYC, Intel Xeon).", "RPBE single point on a slab in our DFT code, with a search for lower electronic states, 2 runs (80 to 83 atoms): 28 to 57 s each on 16 vCPUs (AMD EPYC).", "searches for saddles and their ends with a learned potential, and not DFT (83 atoms): 5 s on one shared H100.", "rev-vdW-DF2 force constants of an adsorbate by finite differences in our DFT code (83 atoms): 176 s on 16 vCPUs (AMD EPYC)."]}